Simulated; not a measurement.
{"subject": "A step of wet etching: the Ge–O bond of GeH₃–OH, attacked in water by H₂O₂, keeping its O–O bond, with 3 further water molecules", "context": "The molecule can be a dissolved product of etching. The etchant is met in peroxide baths. Clusters and etchants are crossed systematically, so this needn't be a workable etch, and one step's rate isn't a film's etch rate.", "cluster_smiles": "[GeH3:1][OH:2]", "etchant_smiles": "[OH:3]O", "numbered_atoms": "1 is the centre, 2 leaves it, and 3 or an atom like it attacks. Protons on N, O, S and halogens are free to move, so the names are of the starting forms.", "total_charge": 0, "method": {"search": "A learned potential (OrbMol-v2), with a correction for the solvent that we fitted to DFT, searched at random for the complexes, intermediates and saddles, with protons passing directly or by way of the other molecules. It kept only paths on which the named etchant breaks the named bond, though a water may bind the centre too, and which leave the cluster's other bonds whole. So an attack by another of the molecules, on another bond or on a capping group may be faster. Most of that search ran on a quicker network that we taught to copy the potential, which then refined the lowest. All structures are closed shells, so no path by way of radicals, or of the solid's own electrons and holes, was searched.", "structures_and_vibrations": "B3LYP-D4 in PySCF, in a C-PCM continuum of water with SMD's radii (but at least 2 Å for metals), then converged the lowest candidates, followed each saddle downhill to both its ends by relaxations in short steps, and gave the vibrations, by differences of its forces. Its basis is def2-SVP on H to F, and def2-TZVP on heavier atoms without the main groups' f functions, with diffuse functions on N, chalcogens and halogens. Every structure, vibration and energy here is from DFT or beyond. ", "energies": "Final energies are single points by PySCF, in the def2-TZVPD basis with density fitting, in SMD's continuum of water at 25 °C, with SMD18's radii for Br and I and at least 2 Å for each metal. Elements past Kr have def2's scalar-relativistic core potentials, and there is no other relativity, no spin–orbit coupling and no counterpoise correction. The second continuum is C-PCM, with 1.2 times the van der Waals radii (1.32 Å for H, and at least 2.4 Å for metals) and no surface tensions. The values in a vacuum are on the same structures. There most ions with two or more negative charges don't bind their last electrons, which only the basis holds in. CCSD(T) is a composite estimate of its basis limit in a vacuum, with ωB97M-V's solvation energy added: Hartree–Fock in quadruple zeta, MP2's correlation extrapolated from triple and quadruple zeta (both by PySCF), and Psi4's DLPNO-CCSD(T) less its local MP2 in triple zeta, with its normal cut-offs, but for a tight one on pairs and looser ones on triples. The bases are jun-cc-pV(n+d)Z for H, B to F and Al to Cl, cc-pwCVnZ for the d block, and aug-cc-pwCVnZ less its highest diffuse shell for the heavier p block, with core potentials from Cu on. The d block's outer cores and the heavier p block's d shells are correlated, and other cores are frozen. On 14 small reactions of ours, the local approximation was 0.014 eV (0.6% of their mean size) from canonical CCSD(T) on average, and at most 0.04 eV (3%), and bound every complex a little too weakly.", "charges_and_bond_orders": "Charges, Wiberg's bond orders (both in intrinsic atomic orbitals) and frontier levels are ωB97M-V's in SMD. Atoms are numbered by their lines in that point's own structure, and angles are in degrees.", "free_energies": "A free energy adds to each method's energy the zero-point and thermal terms of a rigid rotor and harmonic oscillator, with Grimme's free-rotor entropy for soft modes, at 1 mol/L. Each state is the lowest arrangement that was found for it, with no symmetry number or entropy of conformers, so values are for one bond. Changes of conformer and of hydrogen bonds, the moves of protons away from an intermediate's centre or within the reactants' and products' complexes, and a metal's uptake of water are all taken to be fast.", "barriers_and_rates": "The barrier is the largest rise in free energy along the path, from the separate reactants, their complex, or any intermediate that is reached before that rise's top. B3LYP-D4, with estimated thermal terms, judges which minima off the path are so reached. But where such a minimum seemed deep enough to raise the barrier, and its way in lay within about 30 kJ/mol of that top, ωB97M-V at 25 °C settles it for all methods. Every method's barrier is along the path that is lowest by ωB97M-V, which needn't be its own lowest. Rates are Eyring's, with no tunnelling or recrossing. The continuum is that of pure water at 25 °C at every temperature, which is a rough stand-in for a hot or concentrated bath, and its own entropy is counted in the energy. Bringing molecules together costs a gas's entropy here, so a barrier from the separate reactants probably grows too fast with temperature, by roughly 15 kJ/mol in 100 K, and these rates give no reliable activation energy."}, "known_errors": "These calculations missed their check against measurements, in every method. On 31 measured rates of molecules in water, ωB97M-V's barriers are 13 kJ/mol (17%) off on average, which is over a hundredfold in rate. It orders 49 of 53 clearly different pairs of molecules' rates rightly, but its differences are about as far off as the measured ones are large. Against 19 etch rates of Si, Ge and their compounds, each taken as one site's barrier, it's 27 kJ/mol (30%) off, and orders only 16 of 21 clear pairs rightly, so it doesn't predict selectivities. Its 22 activation energies are 30 kJ/mol (51%) too low on average. No molecule tested an oxidation, fluoride's attack on Si, or any bond of Si or Ge but Si–O, and nothing tested HfO₂, ZrO₂, a low-k film or any III–V compound but AlN. In our own tests, three new searches in place of the one, with an earlier and less thorough way of following them up, moved 102 barriers by 4 kJ/mol (6%) on average, 13 of them by over 10, and by at most 26. Converging and vibrating the structures again in a triple-zeta basis on every atom moved 21 smaller cases' barriers by 1.2 kJ/mol (1.4%) on average, and by at most 4. The forces leave out the grid's response. Adding it, on a finer grid, moved 34 structures' free energies by 0.3 kJ/mol on average (0.4% of a typical barrier), and by at most 3.", "separate_reactants": {"about": "The zero of every level is the cluster alone at 1 mol/L, and the etchant together with its waters at 1 mol/L, each in the continuum.", "cluster": {"centre": "Ge2", "centre's_charge": 0.84, "centre's_neighbours": [{"atoms": "Ge2–O1", "group": "OH, which leaves", "length_ang": 1.828, "bond_order": 0.74, "charge": -0.9, "hydrogen_bonds_accepted": 0}, {"atoms": "Ge2–H4", "group": "H", "length_ang": 1.539, "bond_order": 0.93, "charge": -0.12, "angle_from_the_leaving_atom": 108}, {"atoms": "Ge2–H5", "group": "H", "length_ang": 1.533, "bond_order": 0.95, "charge": -0.1, "angle_from_the_leaving_atom": 103}, {"atoms": "Ge2–H6", "group": "H", "length_ang": 1.539, "bond_order": 0.93, "charge": -0.12, "angle_from_the_leaving_atom": 108}], "highest_filled_eV": -10.679, "lowest_empty_eV": 1.198}, "etchant_with_its_waters": {"molecules": "H₂O₂ + 3 H₂O", "highest_filled_eV": -10.452}}, "mechanism": "associative: the centre takes a new group, and the bond breaks afterwards", "lowest_path_found": [{"point": "the reactants' complex", "molecules": "GeH₄O + H₂O₂ + 3 H₂O", "free_energy_at_25_C_kJ_per_mol": {"ωB97M-V": 21.7, "PBE0-D3(BJ)": 17.3, "r²SCAN-D4": 15.1, "LC-ωPBE-D3(BJ)": 23.1, "CCSD(T)": 23.8, "ωB97M-V in C-PCM": 19.4}, "energy_without_thermal_terms_by_ωB97M-V_kJ_per_mol": -29.0, "centre": "Ge1", "centre's_charge": 0.83, "centre's_neighbours": [{"atoms": "Ge1–O2", "group": "OH, which leaves", "length_ang": 1.832, "bond_order": 0.71, "charge": -0.81, "hydrogen_bonds_accepted": 2}, {"atoms": "Ge1–H8", "group": "H", "length_ang": 1.536, "bond_order": 0.94, "charge": -0.11, "angle_from_the_leaving_atom": 107}, {"atoms": "Ge1–H9", "group": "H", "length_ang": 1.536, "bond_order": 0.94, "charge": -0.11, "angle_from_the_leaving_atom": 108}, {"atoms": "Ge1–H10", "group": "H", "length_ang": 1.532, "bond_order": 0.95, "charge": -0.1, "angle_from_the_leaving_atom": 103}]}, {"point": "saddle 1", "what": "Between the two ends of its descents, Ge1–O3 forms, H12 moves from O3 to O5, H14 moves from O5 to O7, H17 moves from O6 to O2 and H18 moves from O7 to O6.", "unstable_mode_per_cm": "287i", "that_mode_mostly_changes": ["O6–H18", "O7–H18"], "free_energy_at_25_C_kJ_per_mol": {"ωB97M-V": 91.0, "PBE0-D3(BJ)": 81.1, "r²SCAN-D4": 68.2, "LC-ωPBE-D3(BJ)": 90.0, "CCSD(T)": 110.8, "ωB97M-V in C-PCM": 94.6}, "energy_without_thermal_terms_by_ωB97M-V_kJ_per_mol": 46.8, "centre": "Ge1", "centre's_charge": 0.79, "centre's_neighbours": [{"atoms": "Ge1–O2", "group": "OH, which leaves", "length_ang": 1.995, "bond_order": 0.48, "charge": -0.89, "hydrogen_bonds_accepted": 1}, {"atoms": "Ge1–O3", "group": "O(O)", "length_ang": 2.096, "bond_order": 0.38, "charge": -0.55, "hydrogen_bonds_accepted": 1, "angle_from_the_leaving_atom": 170}, {"atoms": "Ge1–H8", "group": "H", "length_ang": 1.537, "bond_order": 0.94, "charge": -0.12, "angle_from_the_leaving_atom": 97}, {"atoms": "Ge1–H9", "group": "H", "length_ang": 1.541, "bond_order": 0.91, "charge": -0.14, "angle_from_the_leaving_atom": 93}, {"atoms": "Ge1–H10", "group": "H", "length_ang": 1.537, "bond_order": 0.92, "charge": -0.14, "angle_from_the_leaving_atom": 89}], "other_changing_bonds": [{"atoms": "O2–H17", "length_ang": 1.515, "bond_order": 0.21}, {"atoms": "O5–H14", "length_ang": 1.508, "bond_order": 0.21}, {"atoms": "O6–H17", "length_ang": 1.039, "bond_order": 0.64}, {"atoms": "O6–H18", "length_ang": 1.314, "bond_order": 0.33}, {"atoms": "O7–H14", "length_ang": 1.04, "bond_order": 0.63}, {"atoms": "O7–H18", "length_ang": 1.128, "bond_order": 0.5}]}, {"point": "intermediate 1", "what": "an adduct", "molecules": "GeH₆O₃ + 3 H₂O", "free_energy_at_25_C_kJ_per_mol": {"ωB97M-V": 29.0, "PBE0-D3(BJ)": 30.8, "r²SCAN-D4": 25.4, "LC-ωPBE-D3(BJ)": 33.4, "CCSD(T)": 35.0, "ωB97M-V in C-PCM": 21.2}, "energy_without_thermal_terms_by_ωB97M-V_kJ_per_mol": -15.8, "centre": "Ge1", "centre's_charge": 0.78, "centre's_neighbours": [{"atoms": "Ge1–O2", "group": "OH₂, which leaves", "length_ang": 2.488, "bond_order": 0.17, "charge": -0.77, "hydrogen_bonds_accepted": 0}, {"atoms": "Ge1–O3", "group": "O(O)", "length_ang": 1.922, "bond_order": 0.56, "charge": -0.51, "hydrogen_bonds_accepted": 1, "angle_from_the_leaving_atom": 175}, {"atoms": "Ge1–H8", "group": "H", "length_ang": 1.529, "bond_order": 0.94, "charge": -0.09, "angle_from_the_leaving_atom": 84}, {"atoms": "Ge1–H9", "group": "H", "length_ang": 1.528, "bond_order": 0.94, "charge": -0.1, "angle_from_the_leaving_atom": 82}, {"atoms": "Ge1–H10", "group": "H", "length_ang": 1.528, "bond_order": 0.94, "charge": -0.1, "angle_from_the_leaving_atom": 79}]}, {"point": "held point 1", "what": "No lower saddle was found for this part, in which Ge1–O2 breaks. In its place this is the structure relaxed with Ge1–O2 held apart, from which DFT falls to the bonded side when it's let go.", "force_left_on_that_bond_eV_per_ang": 0.05, "free_energy_at_25_C_kJ_per_mol": {"ωB97M-V": 31.8, "PBE0-D3(BJ)": 32.5, "r²SCAN-D4": 29.8, "LC-ωPBE-D3(BJ)": 33.8, "CCSD(T)": 33.3, "ωB97M-V in C-PCM": 30.3}, "energy_without_thermal_terms_by_ωB97M-V_kJ_per_mol": -7.3, "centre": "Ge1", "centre's_charge": 0.8, "centre's_neighbours": [{"atoms": "Ge1–O2", "group": "OH₂, which leaves", "length_ang": 3.458, "bond_order": 0, "charge": -0.84, "hydrogen_bonds_accepted": 0}, {"atoms": "Ge1–O3", "group": "O(O)", "length_ang": 1.874, "bond_order": 0.65, "charge": -0.49, "hydrogen_bonds_accepted": 1, "angle_from_the_leaving_atom": 164}, {"atoms": "Ge1–H8", "group": "H", "length_ang": 1.529, "bond_order": 0.95, "charge": -0.09, "angle_from_the_leaving_atom": 71}, {"atoms": "Ge1–H9", "group": "H", "length_ang": 1.53, "bond_order": 0.95, "charge": -0.09, "angle_from_the_leaving_atom": 69}, {"atoms": "Ge1–H10", "group": "H", "length_ang": 1.533, "bond_order": 0.95, "charge": -0.09, "angle_from_the_leaving_atom": 90}]}, {"point": "the products' complex", "molecules": "GeH₄O₂ + 4 H₂O", "free_energy_at_25_C_kJ_per_mol": {"ωB97M-V": 23.8, "PBE0-D3(BJ)": 21.9, "r²SCAN-D4": 17.0, "LC-ωPBE-D3(BJ)": 28.0, "CCSD(T)": 25.9, "ωB97M-V in C-PCM": 24.3}, "energy_without_thermal_terms_by_ωB97M-V_kJ_per_mol": -27.9, "centre": "Ge1", "centre's_charge": 0.82, "centre's_neighbours": [{"atoms": "Ge1–O2", "group": "OH₂, which leaves", "length_ang": 5.736, "bond_order": 0, "charge": -0.8, "hydrogen_bonds_accepted": 1}, {"atoms": "Ge1–O4", "group": "O(O)", "length_ang": 1.861, "bond_order": 0.66, "charge": -0.5, "hydrogen_bonds_accepted": 1}, {"atoms": "Ge1–H8", "group": "H", "length_ang": 1.532, "bond_order": 0.95, "charge": -0.09}, {"atoms": "Ge1–H9", "group": "H", "length_ang": 1.533, "bond_order": 0.95, "charge": -0.09}, {"atoms": "Ge1–H10", "group": "H", "length_ang": 1.533, "bond_order": 0.94, "charge": -0.1}]}], "barrier": {"at_25_C_kJ_per_mol": {"ωB97M-V": 91.0, "PBE0-D3(BJ)": 81.1, "r²SCAN-D4": 68.2, "LC-ωPBE-D3(BJ)": 90.0, "CCSD(T)": 110.8, "ωB97M-V in C-PCM": 94.6}, "range_over_the_methods_kJ_per_mol": 42.6, "that_range_as_percent_of_ωB97M-V's_barrier": 47, "by_ωB97M-V_it_runs": "from the separate reactants to saddle 1", "its_parts_by_ωB97M-V_kJ_per_mol": {"energy_in_a_vacuum": 31.7, "the_continuum": 15.1, "zero_point_energy": -4.5, "thermal_enthalpy": -3.7, "minus_T_times_entropy": 52.4}, "the_same_rise_by_the_structures'_B3LYP-D4_kJ_per_mol": 85.2}, "rates": [{"celsius": 25, "barrier_by_ωB97M-V_kJ_per_mol": 91.0, "log10_of_the_rate_per_second_with_1_mol_per_L_of_etchant": {"ωB97M-V": -3.2, "PBE0-D3(BJ)": -1.4, "r²SCAN-D4": 0.9, "LC-ωPBE-D3(BJ)": -3.0, "CCSD(T)": -6.6, "ωB97M-V in C-PCM": -3.8}, "log10_of_the_dilute_rate_constant_from_the_separate_reactants_by_ωB97M-V_L_per_mol_s": -3.2}, {"celsius": 80, "barrier_by_ωB97M-V_kJ_per_mol": 101.0, "log10_of_the_rate_per_second_with_1_mol_per_L_of_etchant": {"ωB97M-V": -2.1, "PBE0-D3(BJ)": -0.6, "r²SCAN-D4": 1.3, "LC-ωPBE-D3(BJ)": -1.9, "CCSD(T)": -5.0, "ωB97M-V in C-PCM": -2.6}}], "another_path": {"mechanism": "associative: the centre takes a new group, and the bond breaks afterwards", "points": ["the reactants' complex", {"point": "saddle 2", "what": "Between the two ends of its descents, Ge1–O3 forms, H12 moves from O3 to O5 and H18 moves from O5 to O7.", "unstable_mode_per_cm": "248i", "that_mode_mostly_changes": ["O5–H18", "O7–H18"], "free_energy_at_25_C_kJ_per_mol": {"ωB97M-V": 92.4, "PBE0-D3(BJ)": 82.9, "r²SCAN-D4": 69.9, "LC-ωPBE-D3(BJ)": 91.2, "CCSD(T)": 112.0, "ωB97M-V in C-PCM": 93.9}, "energy_without_thermal_terms_by_ωB97M-V_kJ_per_mol": 46.9, "centre": "Ge1", "centre's_charge": 0.79, "centre's_neighbours": [{"atoms": "Ge1–O2", "group": "OH, which leaves", "length_ang": 1.97, "bond_order": 0.51, "charge": -0.9, "hydrogen_bonds_accepted": 1}, {"atoms": "Ge1–O3", "group": "O(O)", "length_ang": 2.134, "bond_order": 0.34, "charge": -0.54, "hydrogen_bonds_accepted": 1, "angle_from_the_leaving_atom": 171}, {"atoms": "Ge1–H8", "group": "H", "length_ang": 1.535, "bond_order": 0.93, "charge": -0.13, "angle_from_the_leaving_atom": 90}, {"atoms": "Ge1–H9", "group": "H", "length_ang": 1.541, "bond_order": 0.9, "charge": -0.14, "angle_from_the_leaving_atom": 94}, {"atoms": "Ge1–H10", "group": "H", "length_ang": 1.538, "bond_order": 0.93, "charge": -0.12, "angle_from_the_leaving_atom": 98}], "other_changing_bonds": [{"atoms": "O3–H12", "length_ang": 1.519, "bond_order": 0.2}, {"atoms": "O5–H12", "length_ang": 1.036, "bond_order": 0.64}, {"atoms": "O5–H18", "length_ang": 1.315, "bond_order": 0.33}, {"atoms": "O7–H18", "length_ang": 1.125, "bond_order": 0.51}]}, {"point": "intermediate 2", "what": "an adduct", "molecules": "GeH₅O₃⁻ + H₃O⁺ + 2 H₂O", "free_energy_at_25_C_kJ_per_mol": {"ωB97M-V": 91.6, "PBE0-D3(BJ)": 82.7, "r²SCAN-D4": 69.8, "LC-ωPBE-D3(BJ)": 91.2, "CCSD(T)": 110.7, "ωB97M-V in C-PCM": 93.7}, "energy_without_thermal_terms_by_ωB97M-V_kJ_per_mol": 46.7, "centre": "Ge1", "centre's_charge": 0.79, "centre's_neighbours": [{"atoms": "Ge1–O2", "group": "OH, which leaves", "length_ang": 1.985, "bond_order": 0.49, "charge": -0.9, "hydrogen_bonds_accepted": 1}, {"atoms": "Ge1–O3", "group": "O(O)", "length_ang": 2.11, "bond_order": 0.36, "charge": -0.55, "hydrogen_bonds_accepted": 1, "angle_from_the_leaving_atom": 171}, {"atoms": "Ge1–H8", "group": "H", "length_ang": 1.538, "bond_order": 0.93, "charge": -0.12, "angle_from_the_leaving_atom": 97}, {"atoms": "Ge1–H9", "group": "H", "length_ang": 1.542, "bond_order": 0.9, "charge": -0.14, "angle_from_the_leaving_atom": 94}, {"atoms": "Ge1–H10", "group": "H", "length_ang": 1.535, "bond_order": 0.93, "charge": -0.13, "angle_from_the_leaving_atom": 89}]}, {"point": "saddle 3", "what": "Between the two ends of its descents, H17 moves from O6 to O2 and H18 moves from O7 to O6.", "unstable_mode_per_cm": "225i", "that_mode_mostly_changes": ["O6–H18", "O7–H18"], "free_energy_at_25_C_kJ_per_mol": {"ωB97M-V": 92.6, "PBE0-D3(BJ)": 83.2, "r²SCAN-D4": 70.1, "LC-ωPBE-D3(BJ)": 91.7, "CCSD(T)": 112.1, "ωB97M-V in C-PCM": 94.6}, "energy_without_thermal_terms_by_ωB97M-V_kJ_per_mol": 47.3, "centre": "Ge1", "centre's_charge": 0.79, "centre's_neighbours": [{"atoms": "Ge1–O2", "group": "OH, which leaves", "length_ang": 1.999, "bond_order": 0.47, "charge": -0.89, "hydrogen_bonds_accepted": 1}, {"atoms": "Ge1–O3", "group": "O(O)", "length_ang": 2.093, "bond_order": 0.38, "charge": -0.55, "hydrogen_bonds_accepted": 1, "angle_from_the_leaving_atom": 170}, {"atoms": "Ge1–H8", "group": "H", "length_ang": 1.538, "bond_order": 0.91, "charge": -0.13, "angle_from_the_leaving_atom": 89}, {"atoms": "Ge1–H9", "group": "H", "length_ang": 1.538, "bond_order": 0.93, "charge": -0.12, "angle_from_the_leaving_atom": 97}, {"atoms": "Ge1–H10", "group": "H", "length_ang": 1.539, "bond_order": 0.92, "charge": -0.14, "angle_from_the_leaving_atom": 93}], "other_changing_bonds": [{"atoms": "O2–H17", "length_ang": 1.518, "bond_order": 0.21}, {"atoms": "O6–H17", "length_ang": 1.037, "bond_order": 0.64}, {"atoms": "O6–H18", "length_ang": 1.327, "bond_order": 0.32}, {"atoms": "O7–H18", "length_ang": 1.119, "bond_order": 0.51}]}, "intermediate 1", "held point 1", "the products' complex"], "barrier_at_25_C_kJ_per_mol": {"ωB97M-V": 92.6, "PBE0-D3(BJ)": 83.2, "r²SCAN-D4": 70.1, "LC-ωPBE-D3(BJ)": 91.7, "CCSD(T)": 112.1, "ωB97M-V in C-PCM": 94.6}}, "net_reaction": {"about": "That bond's reaction with the neutral reagent, between separate molecules in the continuum with no explicit water, each at 1 mol/L but for water, which is pure. Against eight measured equilibria, ωB97M-V's net reactions are 28 kJ/mol (109%) too favourable for the four in which HF replaces a borate's OH, and 6 (47%) off on average for the rest.", "smiles": "OO + [OH][GeH3] >> O + O[O][GeH3]", "free_energy_at_25_C_kJ_per_mol": {"ωB97M-V": 7.0, "PBE0-D3(BJ)": 8.1, "r²SCAN-D4": 4.8, "LC-ωPBE-D3(BJ)": 9.0, "CCSD(T)": 5.1, "ωB97M-V in C-PCM": 7.1}, "energy_without_thermal_terms_by_ωB97M-V_kJ_per_mol": -3.5}, "other_saddles_or_held_points": {"about": "These are the structures' own B3LYP-D4 energies, with no thermal terms, above the reactants' complex. None is on the paths above.", "list": [{"between": ["the reactants' complex", "the products' complex"], "is_a_saddle": true, "energy_kJ_per_mol": 85.9, "changing_bonds_ang": ["Ge–O 1.93", "Ge–O 2.39"]}]}, "starts_in_the_search": 10506, "series": ["Ge–OH, with H or SiH₃ on the centre, in which what changes is the number of SiH₃ groups on the centre", "Ge–OH, with H or GeH₃ on the centre, in which what changes is the number of GeH₃ groups on the centre", "GeH₃–OH with each etchant"], "structures_ang": {"the separate cluster": ["O -0.482 -0.169 1.288", "Ge -0.008 0.137 -0.451", "H 0.224 -0.626 1.773", "H 1.264 1.003 -0.460", "H -1.227 0.875 -1.015", "H 0.228 -1.221 -1.135"], "the reactants' complex": ["Ge -2.208 1.450 -1.205", "O -0.892 0.395 -0.489", "O 2.202 -0.472 -0.664", "O 1.756 0.898 -0.755", "O -0.569 -0.106 2.165", "O 0.012 -1.903 -1.649", "O 2.042 -0.860 1.964", "H -3.535 0.689 -1.067", "H -1.840 1.716 -2.673", "H -2.151 2.712 -0.339", "H -0.794 -0.482 -0.938", "H 2.214 -0.633 0.327", "H 0.765 0.812 -0.677", "H -0.749 0.123 1.217", "H -0.710 0.718 2.655", "H 0.871 -1.539 -1.333", "H -0.121 -2.714 -1.133", "H 1.109 -0.559 2.125", "H 2.598 -0.247 2.468"], "saddle 1": ["Ge -1.068 -0.882 -0.724", "O -2.198 -0.800 0.918", "O 0.301 -0.708 -2.301", "O 1.071 -1.930 -2.471", "O 1.871 1.021 -1.105", "O -0.967 1.056 2.158", "O 1.337 1.233 1.373", "H -1.901 -1.941 -1.465", "H -1.303 0.604 -1.057", "H 0.101 -1.380 0.142", "H -3.099 -0.509 0.708", "H 1.285 0.377 -1.623", "H 1.619 -1.969 -1.666", "H 1.489 1.138 0.349", "H 1.794 1.874 -1.561", "H -0.951 0.863 3.109", "H -1.510 0.295 1.706", "H 0.265 1.120 1.706", "H 1.864 0.539 1.804"], "intermediate 1": ["Ge -0.123 0.314 -1.415", "O -1.763 -1.554 -1.505", "O 1.124 1.756 -1.169", "O 2.322 1.461 -1.934", "O 1.859 1.323 1.433", "O -1.564 -2.196 1.123", "O -0.114 -0.295 2.476", "H -0.386 0.393 -2.919", "H -1.169 0.905 -0.470", "H 0.731 -0.856 -0.930", "H -2.664 -1.232 -1.667", "H 1.640 1.571 0.501", "H 2.217 2.034 -2.714", "H -0.742 0.304 2.908", "H 1.927 2.163 1.911", "H -1.110 -3.038 1.279", "H -1.754 -1.840 -0.554", "H 0.570 0.299 2.077", "H -1.002 -1.512 1.569"], "held point 1": ["Ge 1.195 0.909 -0.438", "O 2.664 -1.600 1.435", "O -0.036 2.041 -1.282", "O 0.228 2.009 -2.708", "O -2.479 0.795 -0.953", "O 0.069 -2.476 1.037", "O -1.940 -0.632 1.332", "H 0.732 1.044 1.013", "H 0.972 -0.466 -1.071", "H 2.577 1.504 -0.731", "H 3.112 -1.776 0.594", "H -1.660 1.319 -1.115", "H 0.673 2.864 -2.854", "H -2.145 -0.101 0.522", "H -3.183 1.451 -0.839", "H -0.181 -3.202 1.627", "H 1.737 -1.905 1.289", "H -0.648 -1.801 1.142", "H -1.686 0.024 1.999"], "the products' complex": ["Ge 2.644 0.462 0.704", "O -2.499 -0.261 -1.732", "O 1.506 -0.582 -1.509", "O 1.486 0.649 -0.741", "O -0.590 -1.906 -0.525", "O -1.051 1.422 -0.087", "O -0.961 -0.524 1.898", "H 2.480 1.821 1.392", "H 4.033 0.220 0.103", "H 2.128 -0.727 1.525", "H -2.110 0.455 -1.178", "H -0.679 -1.556 0.391", "H -0.108 -0.433 2.350", "H 0.722 -1.089 -1.133", "H -1.331 -1.469 -1.005", "H -0.127 1.221 -0.379", "H -1.105 2.386 -0.008", "H -1.032 0.282 1.337", "H -3.405 -0.370 -1.405"], "saddle 2": ["Ge -0.290 0.097 -1.437", "O -1.435 -1.505 -1.509", "O 0.938 1.796 -1.040", "O 2.253 1.632 -1.642", "O 1.339 1.312 1.435", "O -1.339 -2.089 1.044", "O -0.367 -0.153 2.376", "H 0.867 -0.757 -0.900", "H -1.244 0.883 -0.517", "H -0.293 0.428 -2.939", "H -2.338 -1.281 -1.782", "H 1.207 1.531 0.431", "H 2.141 2.052 -2.512", "H -1.124 0.406 2.622", "H 2.206 0.883 1.510", "H -0.788 -2.882 1.139", "H -1.415 -1.923 0.047", "H 0.412 0.498 1.892", "H -0.731 -0.925 1.782"], "intermediate 2": ["Ge -0.315 0.149 -1.424", "O -1.596 -1.368 -1.431", "O 1.055 1.720 -1.099", "O 2.296 1.468 -1.818", "O 1.619 1.004 1.342", "O -1.372 -2.070 1.041", "O -0.265 -0.301 2.368", "H -0.404 0.482 -2.923", "H -1.157 0.982 -0.437", "H 0.789 -0.819 -0.974", "H -2.497 -1.071 -1.631", "H 1.431 1.344 0.401", "H 2.138 1.901 -2.674", "H -0.961 0.328 2.626", "H 1.802 1.788 1.882", "H -0.851 -2.888 1.061", "H -1.501 -1.836 0.050", "H 0.504 0.249 1.896", "H -0.717 -1.061 1.744"], "saddle 3": ["Ge 1.297 0.580 -0.249", "O 2.178 -0.871 0.805", "O 0.094 2.069 -1.096", "O 0.251 2.094 -2.543", "O -2.166 0.783 -0.705", "O 0.104 -2.265 1.320", "O -1.906 -0.878 1.199", "H 0.572 1.024 1.033", "H 2.589 1.295 -0.677", "H 0.689 -0.412 -1.256", "H 2.785 -1.385 0.251", "H -2.383 0.326 -1.532", "H 0.953 2.756 -2.669", "H -1.954 -0.213 0.398", "H -1.322 1.309 -0.897", "H 0.169 -2.639 2.213", "H 0.984 -1.743 1.148", "H -0.963 -1.479 1.246", "H -1.971 -0.350 2.012"]}, "run_times": ["search by a learned potential (OrbMol-v2) plus a model of solvation, 2 runs (13 to 19 atoms): 121 to 847 s each on 16 vCPUs (AMD EPYC, Intel Xeon).", "convergence of saddles, with the descents to their ends, by B3LYP-D4 in C-PCM water, in PySCF, 5 runs (19 atoms): 368 to 818 s each on 4 vCPUs (AMD EPYC, Intel Xeon).", "relaxation of the lowest candidates by B3LYP-D4 in C-PCM water, in PySCF, 9 runs (3 to 19 atoms): 17 to 411 s each on 4 vCPUs (AMD EPYC, Intel Xeon).", "vibrations by B3LYP-D4 in C-PCM water, in PySCF, 8 runs (19 atoms): 219 to 343 s each on 16 vCPUs (AMD EPYC, Intel Xeon).", "def2-TZVPD single points in PySCF, in four functionals in SMD water, and in ωB97M-V also in C-PCM and a vacuum, 14 runs (3 to 19 atoms): 18 to 359 s each on 4 vCPUs (AMD EPYC, Intel Xeon).", "search by a learned potential (OrbMol-v2) plus a model of solvation, 4 runs (3 to 7 atoms): 10 to 112 s each on 4 vCPUs (AMD EPYC).", "vibrations by B3LYP-D4 in C-PCM water, in PySCF, 5 runs (3 to 13 atoms): 7 to 184 s each on 4 vCPUs (AMD EPYC, Intel Xeon)."]}